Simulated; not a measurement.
{"formula": "RbV5S8", "space_group": "Cm", "property": "a calculation that gave no result", "of": {"calculation": "magnetocrystalline anisotropy", "settings": {"functional": "r2SCAN", "self-consistent": false}}, "method": {"name": "magnetocrystalline anisotropy, for the crystal as relaxed in r²SCAN", "program": "dft"}, "notes": ["The remaining notes are on the crystal's structure and ground state.", "r²SCAN can choose the wrong magnetic order, or give one to a crystal that really has none."], "caution": "The crystal's structure or ground state is in some doubt; see the notes after the results.", "structure": {"cell": {"a": 17.731, "b": 3.512, "c": 8.651, "beta": 105.04}, "sites": [["Rb", "2a", 0, 0, 0], ["V", "2a", 0.1527, 0, 0.4888], ["V", "2a", 0.214, 0, 0.856], ["V", "2a", 0.508, 0, 0.498], ["V", "2a", 0.7913, 0, 0.1542], ["V", "2a", 0.8438, 0, 0.5225], ["S", "2a", 0.0764, 0, 0.6681], ["S", "2a", 0.2606, 0, 0.3424], ["S", "2a", 0.3387, 0, 0.0165], ["S", "2a", 0.4163, 0, 0.6743], ["S", "2a", 0.5883, 0, 0.3219], ["S", "2a", 0.666, 0, 0.9922], ["S", "2a", 0.7388, 0, 0.6644], ["S", "2a", 0.9263, 0, 0.3445]], "relaxed_in": "r²SCAN", "starting_structure": "a calculated one from the Materials Project"}, "ground_state": {"method": "r²SCAN", "program": "dft", "energy_above_hull_meV_per_atom": 0, "magnetic_order": "ferrimagnetic", "kind_of_order_is_decided_in_this_method": false}, "notes_on_the_results": {"notes": ["The anisotropy is not settled, since the spins' response to spin–orbit coupling comes out unstable. An unstable response may be the method's fault, or the calculated collinear order may be no minimum.", "The remaining notes are on the crystal's structure and ground state.", "The crystal's relaxation began in space group C2/m with 14 atoms in the primitive cell, and didn't keep that symmetry.", "The magnetic order is undecided, since the order that was lowest in rougher runs has no final run on this structure.", "The pattern of the opposed spins is in doubt, since the order that was lowest in rougher runs seems to lack a change of structure by which the ground state gained.", "Against the structure on which the magnetic orders were first compared, the lowest one's relaxation shifts atoms by up to 0.13 Å.", "Calculated moments can open a gap as narrow as this crystal's in one that is really a metal, as r²SCAN's do in TaSe₂, though a real gap may also be wider."]}, "run_times": {"this_calculation": ["r²SCAN single point with force-theorem magnetic anisotropy, stopped by an error, 3 runs (14 atoms, 80 k-points, spin-polarised): 63 s to 2.1 min each on 16 vCPUs (AMD EPYC), summing to 4.8 min."]}}